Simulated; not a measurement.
{"formula": "Na5IrO6", "space_group": "C2/m", "property": "electric field gradients and quadrupole couplings", "method": {"name": "r²SCAN", "program": "dft", "known_error": "These runs use the DFT code's usual PAW data, as the ground state did."}, "notes": ["The gradients are for atoms at rest. Vzz is the tensor's principal value of largest size. A coupling is the size of eQVzz/h, for the isotope's tabulated quadrupole moment Q (Stone, IAEA, INDC(NDS)-0833, 2021). A site's number counts its element's sites in the structure's order.", "Spin–orbit coupling is left out, which can move the gradients at and beside Ir. In our tests it moved some heavy elements' by next to nothing, and Bi's in Bi₂Se₃ by over half.", "The gradients are those of the magnetic state, whose order, uneven filling of the orbitals or slight distortion can give a site a gradient or an asymmetry that the structure's symmetry forbids. Where it makes a site's atoms differ, the largest is given. An NQR line leaves out the hyperfine field of that order, which would split it.", "The gradient at Ir depends on how its open d shell is filled, which spin–orbit coupling, left out here, can change. In our tests on four salts of Fe with nearly degenerate d orbitals, the splittings were mostly 1.6 to 3 times too large.", "The remaining notes are on the crystal's structure and ground state.", "Without a U, r²SCAN can turn an insulating oxide or halide with moments into a metal.", "The magnetic orders were compared without spin–orbit coupling, which is strong on Ir, and can change which is lowest.", "r²SCAN can give a metal moments that are too large, or that the real one lacks, and can choose the wrong order."], "values": {"sites": {"Na1": {"Vzz_1e21_V_per_m2": 2.37, "asymmetry": 0.68, "isotope": "23Na", "quadrupole_coupling_size_MHz": 5.96, "highest_NQR_line_MHz": 3.2}, "Na2": {"Vzz_1e21_V_per_m2": -1.09, "asymmetry": 0.32, "isotope": "23Na", "quadrupole_coupling_size_MHz": 2.74, "highest_NQR_line_MHz": 1.39}, "Na3": {"Vzz_1e21_V_per_m2": 0.85, "asymmetry": 0.22, "isotope": "23Na", "quadrupole_coupling_size_MHz": 2.13, "highest_NQR_line_MHz": 1.08}, "Ir": {"Vzz_1e21_V_per_m2": 6.31, "asymmetry": 0.2, "Vzz_axis": "at 60° to its shortest bond (to O)", "isotope": "191Ir", "quadrupole_coupling_size_MHz": 124, "highest_NQR_line_MHz": 62.6}, "O1": {"Vzz_1e21_V_per_m2": 6.18, "asymmetry": 0.3, "isotope": "17O", "quadrupole_coupling_size_MHz": 3.83, "highest_NQR_line_MHz": 1.13}, "O2": {"Vzz_1e21_V_per_m2": 8.0, "asymmetry": 0.18, "isotope": "17O", "quadrupole_coupling_size_MHz": 4.95, "highest_NQR_line_MHz": 1.48}}}, "structure": {"cell": {"a": 5.638, "b": 9.69, "c": 5.548, "beta": 110.56}, "sites": [["Na", "2a", 0, 0, 0], ["Na", "4g", 0, 0.3257, 0], ["Na", "4h", 0, 0.1668, 0.5], ["Ir", "2d", 0, 0.5, 0.5], ["O", "4i", 0.2957, 0, 0.7085], ["O", "8j", 0.212, 0.3596, 0.7169]], "relaxed_in": "r²SCAN", "starting_structure": "a calculated one from the Open Quantum Materials Database"}, "ground_state": {"method": "r²SCAN", "program": "dft", "energy_above_hull_meV_per_atom": 0, "magnetic_order": "ferromagnetic"}, "notes_on_the_results": {"notes": ["By Löwdin's projections in the DFT code, Ir's d orbitals hold 6.46 electrons, and dxy + dx²−y² − (dxz + dyz)/2 − dz² is +0.05, with z along the axis of Vzz. These counts move charge from anions to cations, so they compare only between sites with like neighbours, and to about 0.03 electron. A positive imbalance makes Vzz more positive, but uneven p orbitals, which aren't counted, often outweigh it.", "The gradient at Ir is less sure than the known error says.", "At Na1, Na2, Na3, O1 and O2, a coarser mesh of k-points may change the gradient by up to a quarter, or by 0.04 × 10²¹ V/m² where it is small."]}, "run_times": {"this_property": ["r²SCAN single point with electric field gradients (12 atoms, 1,452 k-points, spin-polarised): 59 s on 16 vCPUs (Intel Xeon).", "r²SCAN single point with electric field gradients on a coarser k-mesh as a check (12 atoms, 600 k-points, spin-polarised): 2.6 min on 4 vCPUs (Intel Xeon).", "r²SCAN single point (12 atoms, 768 k-points, spin-polarised): 29 s on 16 vCPUs (AMD EPYC).", "Together these used 34 vCPU-minutes."]}}